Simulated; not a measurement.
{"formula": "Ag2Al2Te3S", "space_group": "C2", "property": "point defect", "of": {"defect": "Te on S's site"}, "method": {"name": "r²SCAN+rVV10 supercell at one k-point, searched from several starting structures in PBEsol, corrected for its size, and set against HSE06's band edges", "program": "VASP 6.6.1, with our DFT code for the band edges and the permittivity, and pydefect 0.10.1 for the correction", "known_error": "This sort of defect wasn't checked systematically, but donors' levels deeper than 0.1 eV were 0.4 eV from measured ones on average, and anion vacancies' 0.6 eV; formation energies were 0.5 eV off for Schottky and Frenkel pairs, nearly all in halides, and a like calculation of neutral oxygen vacancies was 0.8 eV off."}, "notes": ["Charges from +2 to −2 were calculated, in a supercell of 48 atoms whose images lie 11.5 Å apart. There, at one mean-value k-point, away from Γ, VASP relaxed 15 defect structures with PBEsol, and then, with r²SCAN+rVV10, the best at each charge that the defect held. A relaxation stops, often at its first step in the second functional, once it is predicted to gain under 4 meV more in the first or 8 meV in the second, and that gain is counted. One that runs out of steps may have up to 50 meV left. The size correction (after Kumagai and Oba) uses a static permittivity of 8.9 to 9.5 by axis.", "The remaining notes are on the crystal's structure and ground state.", "r²SCAN+rVV10 puts Cu's and Ag's filled d levels too high, so such a compound's gap is typically 0.6 to 1.1 eV too narrow, and can close."], "caution": "Some of these results are doubtful; see the notes after them.", "structure": {"cell": {"a": 12.931, "b": 6.252, "c": 6.12, "beta": 116.75}, "sites": [["Ag", "4c", 0.1121, 0, 0.8313], ["Al", "4c", 0.1183, 0.4647, 0.3849], ["Te", "2a", 0, 0.7032, 0], ["Te", "4c", 0.2476, 0.2207, 0.2635], ["S", "2b", 0, 0.2751, 0.5]], "relaxed_in": "r²SCAN+rVV10", "starting_structure": "a calculated one, made by putting other elements into a structure from the Materials Project or the Crystallography Open Database and relaxing it with the learned potential PET-OMat"}, "values": {"host_band_gap_eV": 2.15, "stable_charges": [0], "transition_levels": [], "formation_energy_with_fermi_level_at_valence_band_top_eV": {"+2": 0.54, "+1": 0.05, "0": -0.16}, "formation_energy_with_fermi_level_in_mid_gap_eV": -0.16, "growth_for_these_energies": {"favours_the_defect": "most", "chemical_potentials_from_elements_at_0_K_eV": {"Te": -0.24, "S": -1.36}, "in_equilibrium_with": ["the phases into which the crystal would decompose, in its place", "solid Ag₂Te from the Materials Project", "solid Al₂S₃ from the Materials Project", "solid AgAlTe₂ from the Materials Project"]}}, "ground_state": {"method": "r²SCAN+rVV10", "program": "our DFT code", "energy_above_hull_meV_per_atom": 37, "magnetic_order": "none"}, "notes_on_the_results": {"notes": ["Its formation energy is below zero at every Fermi level, so either the crystal takes up this defect in bulk, or a competing phase that would limit it isn't listed.", "Aligned by the mean electrostatic potential, HSE06's valence-band top lies 0.35 eV below r²SCAN+rVV10's, and its conduction-band bottom 0.12 eV above r²SCAN+rVV10's, whose gap is 1.69 eV with the supercell's settings. These values leave out spin–orbit coupling, which narrows the ground state's gap by 0.09 eV. Unless it is said below, a deep level stays put while those edges move, so its depth changes by that edge's shift.", "The defect is neutral at every Fermi level, with no level in the gap. No positive state was found to be stable in the gap (though the crossing (+1/0) lies only 0.21 eV inside the valence band).", "At a charge of 0, it has 2 Al at 2.59 Å and 2 Ag at 2.74 Å, where S had 2 Al at 2.28 Å and 2 Ag at 2.55 Å.", "These energies put the crystal 37 meV per atom above its competing phases of other formulas, so it is taken as level with them, which narrows the chemical potentials' range or fixes them.", "At a charge of +2 and +1, where it isn't stable, the last carriers may be the band's own, which only so small a cell holds near the defect. An electron that might trap itself beside it wasn't sought. Only the nearest neighbours are listed, so longer bonds may be left out."]}, "run_times": {"this_property": ["Our DFT code, r²SCAN single point, 2 runs (8 atoms): 8 s (48 k-points) and 11 s (180 k-points) on 4 vCPUs.", "Our DFT code, r²SCAN single point with band energies, 3 runs (8 atoms): from 8 s (48 k-points, bands at 5 k-points) to 20 s (48 k-points, bands at 106 k-points) on 4 vCPUs, summing to 36 s.", "Our DFT code, HSE06 single point with band energies (8 atoms, 50 k-points, bands at 4 k-points): 2.2 min on 16 vCPUs (AMD EPYC).", "Our DFT code, r²SCAN DFPT Γ-point phonons, permittivity and Born charges with their ground state (8 atoms, 72 k-points, further k-points of its own for the field's response): 76 s on 16 vCPUs (Intel Xeon).", "pydefect, finite-size charge corrections, 14 runs: 2 to 3 s each on 4 vCPUs (AMD EPYC), summing to 35 s.", "Its runs, timed or not, include those on the perfect crystal, and any on an element, but not those behind its hull of competing phases."]}}